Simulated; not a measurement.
{"formula": "U4Os7Ge6", "space_group": "Im-3m", "property": "Mössbauer parameters", "of": {"nucleus": "189Os"}, "method": {"name": "r²SCAN", "program": "dft", "known_error": "These runs use the DFT code's usual PAW data, as the ground state did."}, "notes": ["The parameters are for atoms at rest. Velocities are for the γ ray of 36.2 keV. The coupling is eQVzz, for the ground level's tabulated quadrupole moment Q of +860 mb (Stone, IAEA, INDC(NDS)-0833, 2021). A site's number counts its element's sites in the structure's order.", "The hyperfine field rests on the calculated magnetic order, leaves out its orbital and dipolar parts, which can be as large, and isn't given as a value. It has hardly been tested at this nucleus, and may be several times off.", "The isomer shift is against a source of ¹⁸⁹Ir, from the density at the nucleus by a straight line that is fitted to the measured shifts of 5 sites. So few sites, none of them in an alloy, make the known error itself unsure, and three of them are complex ions, which we calculated in salts of our own choice. We haven't compared this nucleus's calculated couplings with measured ones.", "Spin–orbit coupling is left out, which can move the gradients at and beside U and Os. In our tests it moved some heavy elements' by next to nothing, and Bi's in Bi₂Se₃ by over half.", "The gradients are those of the magnetic state, whose order, uneven filling of the orbitals or slight distortion can give a site a gradient or an asymmetry that the structure's symmetry forbids.", "The remaining notes are on the crystal's structure and ground state.", "A partly filled 5f shell has several states in r²SCAN, and a calculation can end in one that is up to 0.1 eV per atom above the lowest, with another gap and another ranking of the magnetic orders. In our tests, r²SCAN's volumes for metals with moments on uranium ran from 4% too small to 7% too large.", "DFT can miss strong correlation in the 5f bands of uranium, so the real states at the Fermi level may be quite different.", "r²SCAN can give a metal moments that are too large, or that the real one lacks, and can choose the wrong order."], "caution": "The crystal's structure or ground state is in some doubt; see the notes after the results.", "values": {"sites": {"Os1": {"isomer_shift_mm_per_s": 1.08, "quadrupole_coupling_mm_per_s": 0, "contact_hyperfine_field_T": null}, "Os2": {"isomer_shift_mm_per_s": -0.36, "quadrupole_coupling_mm_per_s": 3.18, "Vzz_1e21_V_per_m2": 4.46, "asymmetry": 0, "Vzz_axis": "along ⟨100⟩", "contact_hyperfine_field_T": null}}, "mean_isomer_shift_mm_per_s": -0.15}, "structure": {"cell": {"a": 8.348}, "sites": [["U", "8c", 0.25, 0.25, 0.25], ["Os", "2a", 0, 0, 0], ["Os", "12d", 0.25, 0, 0.5], ["Ge", "12e", 0.3102, 0, 0]], "relaxed_in": "r²SCAN", "starting_structure": "a calculated one from the Materials Project"}, "ground_state": {"method": "r²SCAN", "program": "dft", "energy_above_hull_meV_per_atom": 0, "magnetic_order": "ferromagnetic"}, "notes_on_the_results": {"notes": ["At Os1 the calculation gives a contact hyperfine field of −27.8 T, counted as positive along the crystal's net spin moment.", "At Os2 the calculation gives a contact hyperfine field of −5.8 T, counted as positive along the crystal's net spin moment.", "By Löwdin's projections in the DFT code, Os1's d orbitals hold 7.13 electrons; Os2's d orbitals hold 6.94 electrons, and dxy + dx²−y² − (dxz + dyz)/2 − dz² is +0.13, with z along the axis of Vzz. These counts move charge from anions to cations, so they compare only between sites with like neighbours, and to about 0.03 electron. A positive imbalance makes Vzz more positive, but uneven p orbitals, which aren't counted, often outweigh it.", "The remaining notes are on the crystal's structure and ground state.", "The ground state's moments on uranium are the spins alone, without the orbital moments that spin–orbit coupling brings. The real moments on uranium, and their order, may be quite different, and in many such metals they vanish."]}, "run_times": {"this_property": ["r²SCAN single point with electric field gradients (17 atoms, 9×9×9 k-mesh, spin-polarised): 6.0 min on 4 vCPUs (Intel Xeon).", "r²SCAN single point with electric field gradients on a coarser k-mesh as a check (17 atoms, 7×7×7 k-mesh, spin-polarised): 2.8 min on 4 vCPUs (Intel Xeon).", "r²SCAN single point (17 atoms, 7×7×7 k-mesh, spin-polarised): 43 s on 16 vCPUs (AMD EPYC).", "Together these used 47 vCPU-minutes."]}}